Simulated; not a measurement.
{"fragment": "CF", "formula": "CF", "face": "Ru(0001)", "about": "Part of a network of reactions for the thermal atomic layer deposition of Ru on itself. The slab was cut from the crystal at rev-vdW-DF2's lattice (a = 2.711, c = 4.276 Å), and is 6.4 Å thick, with its lowest 50% of atoms held. In rev-vdW-DF2's tests of this slab with Cl, CO and an adatom, a finer k-mesh than the energies' moved an energy of adsorption by up to 0.01 eV (0.5%), a wider cell (where the site was the same) by 0.01 eV (0.6%), and more held layers by 0.07 eV (3.3%), where the percentages are of those energies' mean size.", "method": "Plane-wave PAW DFT. rev-vdW-DF2 made the structures and vibrations, from starts that learned potentials proposed, and r²SCAN+rVV10, optB88-vdW and RPBE are single points on those structures. optB88-vdW is close kin to rev-vdW-DF2, so their agreement shows little, and RPBE has no dispersion, so it binds large fragments too weakly. A star marks what is adsorbed. Each fragment is alone in its cell on a clean face, where a film that grows is crowded and rough. Energies are electronic, with no zero-point energy unless they say so. The slab is Ru64, with its lowest 32 atoms held, in a cell of 1.02 nm² by 22.5 Å, with a dipole correction. Its k-mesh is 2×2 shifted for structures and 3×3 shifted for energies, which are extrapolated from a Gaussian smearing of 0.2 eV. Each energy had a search for lower electronic states. rev-vdW-DF2's also tested for a magnet, and the other methods have spin only where it found one. Free molecules and solids were relaxed in rev-vdW-DF2 too, in cells and meshes of their own, and each method has one cutoff for them and the slab. Atoms count as bonded within 1.22 times the sum of their covalent radii plus 0.1 Å, and hollows of different stacking aren't told apart. Wavenumbers are with the slab held still, so by the reduced mass the stretch of a bond to one of its atoms is too low, by up to about half where that atom is much the lighter.", "search": "The learned potential PET-MAD relaxed 40 starts, which were made by docking it at random sites. It then tried 16 changes to the lowest. Another learned potential relaxed 48 more starts. DFT relaxed 2 of the proposed structures.", "known_errors": ["Against 9 binding energies of H, O and small molecules on Ru, Rh and Ir, derived from measurements, the mean absolute error was 0.33 eV (29% of the mean size) in rev-vdW-DF2, 0.49 (43%) in r²SCAN+rVV10, 0.33 (29%) in optB88-vdW and 0.29 (25%) in RPBE. In rev-vdW-DF2, all of them were too strong. RPBE's error is mostly that of NH₃ and two alkanes, which it binds too weakly or not at all. In rev-vdW-DF2, 7 differences between them of over 0.2 eV (0.61 on average) were 25% off, and 100% had the right sign. So rev-vdW-DF2 missed our pass mark (0.2 eV and 25%, with differences under 50% off and 85% right in sign). Trends between faces are barely tested. No measured case had a halogen, a precursor or a large ligand, or was on Mo or a compound.", "A random 75 early fragments were searched again, about three times as hard and from another seed. In rev-vdW-DF2 that found a state over 0.1 eV lower (3% of a mean formation energy) in 6 of them, by at most 0.8 eV. The larger ones among them had had about 50 to 65 starts on PET-MAD, where later ones have 112."], "formation_energy_eV": {"reaction": "CH4(g) + HF(g) → CF* + 2.5 H2(g)", "rev-vdW-DF2": 1.04, "r²SCAN+rVV10": 1.12, "optB88-vdW": 1.06, "RPBE": 1.57, "range": "0.53 eV, 44% of their mean size (0.08 eV without RPBE)", "signs": "agree"}, "in_rev-vdW-DF2": {"bonded": "C to 3 Ru", "bonds_to_the_slab_Å": {"C1–Ru(s)": [2.02, 2.02, 2.02]}, "own_bonds_Å": {"C1–F2": 1.34}, "bader_charge_e": -0.51, "bader_charges_e": {"C1": 0.11, "F2": -0.62}, "work_function_eV": {"clean": 5.3, "with_it": 5.45}, "d_band_centre_of_the_bonded_atoms_when_clean_eV": -1.46, "largest_move_of_a_slab_atom_Å": 0.11, "wavenumbers_cm-1": "147 148 358 454 457 1073", "poses_and_their_eV_above_it_on_the_structures_mesh": [["C to 3 Ru", 0.0], ["C to 3 Ru", 0.31]], "structure_Å": "C1 0.00 0.00 1.26; F2 0.00 0.00 2.60; Ru(s) -1.42 -0.82 0.08; Ru(s) 1.41 -0.82 0.07; Ru(s) 0.00 1.64 0.08"}, "run_times": ["a search for a fragment's poses with the learned potential PET-MAD (66 atoms): 80 s on 16 vCPUs (AMD EPYC).", "relaxations with a learned potential, and not DFT (66 atoms): 4 s on one shared H100.", "rev-vdW-DF2 relaxation of a slab, 3 runs (64 to 66 atoms): 29 to 50 s each on 16 vCPUs (AMD EPYC).", "rev-vdW-DF2 single point on a slab, with a search for lower electronic states, 3 runs (64 to 66 atoms): 16 to 374 s each on 16 vCPUs (AMD EPYC).", "r²SCAN+rVV10 single point on a slab, with a search for lower electronic states, 2 runs (64 to 66 atoms): 130 s each on 16 vCPUs (AMD EPYC).", "optB88-vdW single point on a slab, with a search for lower electronic states, 2 runs (64 to 66 atoms): 32 to 67 s each on 16 vCPUs (AMD EPYC).", "RPBE single point on a slab, with a search for lower electronic states, 2 runs (64 to 66 atoms): 24 to 54 s each on 16 vCPUs (AMD EPYC).", "rev-vdW-DF2 force constants of an adsorbate by finite differences in the DFT code (66 atoms): 239 s on 16 vCPUs (AMD EPYC)."]}